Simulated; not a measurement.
{"formula": "C7H19Cl2IrOP2", "space_group": "Pc", "property": "electric field gradients and quadrupole couplings", "method": {"name": "r²SCAN+rVV10", "program": "dft", "known_error": "These runs use's own PAW data, which differ from the ground state's."}, "notes": ["The gradients are for atoms at rest. Vzz is the tensor's principal value of largest size. A coupling is the size of eQVzz/h, for the isotope's tabulated quadrupole moment Q (Stone, IAEA, INDC(NDS)-0833, 2021). A site's number counts its element's sites in the structure's order.", "Spin–orbit coupling is left out, which can move the gradients at and beside Ir. In our tests it moved some heavy elements' by next to nothing, and Bi's in Bi₂Se₃ by over half.", "Our tests had no ²H. Where water or a CH₃, NH₃ or NH₄ group turns, a measured coupling is an average, and can be far smaller.", "The remaining notes are on the crystal's structure and ground state.", "In a crystal of molecules, the gap in r²SCAN+rVV10 was typically 35 to 45% narrower than by G₀W₀ in our tests.", "With spin–orbit coupling a gap in r²SCAN+rVV10 is usually too narrow, so it needn't be nearer the real one than the gap without."], "values": {"sites": {"Ir": {"Vzz_1e21_V_per_m2": -25.8, "asymmetry": 0.35, "Vzz_axis": "towards a neighbouring P", "isotope": "191Ir", "quadrupole_coupling_size_MHz": 510, "highest_NQR_line_MHz": 260}, "H1": {"Vzz_1e21_V_per_m2": 2.72, "asymmetry": 0.01, "isotope": "2H", "quadrupole_coupling_size_MHz": 0.188, "highest_NQR_line_MHz": 0.142}, "H2": {"Vzz_1e21_V_per_m2": 2.63, "asymmetry": 0.02, "isotope": "2H", "quadrupole_coupling_size_MHz": 0.182, "highest_NQR_line_MHz": 0.137}, "H3": {"Vzz_1e21_V_per_m2": 2.63, "asymmetry": 0.02, "isotope": "2H", "quadrupole_coupling_size_MHz": 0.182, "highest_NQR_line_MHz": 0.137}, "H4": {"Vzz_1e21_V_per_m2": 2.74, "asymmetry": 0.01, "isotope": "2H", "quadrupole_coupling_size_MHz": 0.189, "highest_NQR_line_MHz": 0.142}, "H5": {"Vzz_1e21_V_per_m2": 1.58, "asymmetry": 0.05, "isotope": "2H", "quadrupole_coupling_size_MHz": 0.109, "highest_NQR_line_MHz": 0.083}, "H6": {"Vzz_1e21_V_per_m2": 2.69, "asymmetry": 0.02, "isotope": "2H", "quadrupole_coupling_size_MHz": 0.186, "highest_NQR_line_MHz": 0.14}, "H7": {"Vzz_1e21_V_per_m2": 2.73, "asymmetry": 0.0, "isotope": "2H", "quadrupole_coupling_size_MHz": 0.189, "highest_NQR_line_MHz": 0.142}, "H8": {"Vzz_1e21_V_per_m2": 2.59, "asymmetry": 0.02, "isotope": "2H", "quadrupole_coupling_size_MHz": 0.179, "highest_NQR_line_MHz": 0.135}, "H9": {"Vzz_1e21_V_per_m2": 2.72, "asymmetry": 0.01, "isotope": "2H", "quadrupole_coupling_size_MHz": 0.188, "highest_NQR_line_MHz": 0.141}, "H10": {"Vzz_1e21_V_per_m2": 2.65, "asymmetry": 0.01, "isotope": "2H", "quadrupole_coupling_size_MHz": 0.183, "highest_NQR_line_MHz": 0.138}, "H11": {"Vzz_1e21_V_per_m2": 2.73, "asymmetry": 0.0, "isotope": "2H", "quadrupole_coupling_size_MHz": 0.189, "highest_NQR_line_MHz": 0.142}, "H12": {"Vzz_1e21_V_per_m2": 2.75, "asymmetry": 0.01, "isotope": "2H", "quadrupole_coupling_size_MHz": 0.19, "highest_NQR_line_MHz": 0.143}, "H13": {"Vzz_1e21_V_per_m2": 2.7, "asymmetry": 0.02, "isotope": "2H", "quadrupole_coupling_size_MHz": 0.187, "highest_NQR_line_MHz": 0.141}, "H14": {"Vzz_1e21_V_per_m2": 2.7, "asymmetry": 0.01, "isotope": "2H", "quadrupole_coupling_size_MHz": 0.187, "highest_NQR_line_MHz": 0.14}, "H15": {"Vzz_1e21_V_per_m2": 2.67, "asymmetry": 0.03, "isotope": "2H", "quadrupole_coupling_size_MHz": 0.184, "highest_NQR_line_MHz": 0.14}, "H16": {"Vzz_1e21_V_per_m2": 2.71, "asymmetry": 0.02, "isotope": "2H", "quadrupole_coupling_size_MHz": 0.188, "highest_NQR_line_MHz": 0.142}, "H17": {"Vzz_1e21_V_per_m2": 2.64, "asymmetry": 0.01, "isotope": "2H", "quadrupole_coupling_size_MHz": 0.183, "highest_NQR_line_MHz": 0.138}, "H18": {"Vzz_1e21_V_per_m2": 2.73, "asymmetry": 0.01, "isotope": "2H", "quadrupole_coupling_size_MHz": 0.189, "highest_NQR_line_MHz": 0.142}, "H19": {"Vzz_1e21_V_per_m2": 2.73, "asymmetry": 0.01, "isotope": "2H", "quadrupole_coupling_size_MHz": 0.189, "highest_NQR_line_MHz": 0.142}, "C1": {"Vzz_1e21_V_per_m2": 0.82, "asymmetry": 0.76}, "C2": {"Vzz_1e21_V_per_m2": 0.75, "asymmetry": 0.25}, "C3": {"Vzz_1e21_V_per_m2": 0.9, "asymmetry": 0.6}, "C4": {"Vzz_1e21_V_per_m2": 0.56, "asymmetry": 0.4}, "C5": {"Vzz_1e21_V_per_m2": -6.28, "asymmetry": 0.04}, "C6": {"Vzz_1e21_V_per_m2": 0.96, "asymmetry": 0.05}, "C7": {"Vzz_1e21_V_per_m2": 0.95, "asymmetry": 0.14}, "P1": {"Vzz_1e21_V_per_m2": -5.64, "asymmetry": 0.14}, "P2": {"Vzz_1e21_V_per_m2": -4.95, "asymmetry": 0.1}, "O": {"Vzz_1e21_V_per_m2": -0.42, "asymmetry": 0.56, "isotope": "17O", "quadrupole_coupling_size_MHz": 0.261, "highest_NQR_line_MHz": 0.074}, "Cl1": {"Vzz_1e21_V_per_m2": 17.9, "asymmetry": 0.03, "isotope": "35Cl", "quadrupole_coupling_size_MHz": 35.3, "highest_NQR_line_MHz": 17.7}, "Cl2": {"Vzz_1e21_V_per_m2": 16.7, "asymmetry": 0.05, "isotope": "35Cl", "quadrupole_coupling_size_MHz": 33.1, "highest_NQR_line_MHz": 16.5}}}, "structure": {"cell": {"a": 6.32, "b": 13.045, "c": 9.788, "beta": 120.28}, "sites": [["Ir", "2a", -0.0013, 0.2441, -0.0003], ["H", "2a", 0.0285, 0.3491, 0.575], ["H", "2a", 0.0453, 0.0522, 0.7434], ["H", "2a", 0.0452, 0.4762, 0.2561], ["H", "2a", 0.0429, 0.4924, 0.4354], ["H", "2a", 0.1737, 0.1717, 0.9729], ["H", "2a", 0.2516, 0.0107, 0.6806], ["H", "2a", 0.2336, 0.1005, 0.4703], ["H", "2a", 0.2547, 0.2782, 0.7418], ["H", "2a", 0.2014, 0.2327, 0.4211], ["H", "2a", 0.2984, 0.4622, 0.9222], ["H", "2a", 0.4193, 0.1573, 0.403], ["H", "2a", 0.527, 0.3145, 0.6084], ["H", "2a", 0.5631, 0.4289, 0.7164], ["H", "2a", 0.5728, 0.1116, 0.068], ["H", "2a", 0.6281, 0.4297, 0.5589], ["H", "2a", 0.6929, 0.1989, 0.2275], ["H", "2a", 0.7281, 0.0627, 0.2651], ["H", "2a", 0.9343, 0.0264, 0.5395], ["H", "2a", 0.9589, 0.2249, 0.6173], ["C", "2a", 0.0597, 0.2957, 0.6695], ["C", "2a", 0.0659, 0.0032, 0.6603], ["C", "2a", 0.1006, 0.4733, 0.8576], ["C", "2a", 0.237, 0.157, 0.3895], ["C", "2a", 0.2611, 0.3156, 0.149], ["C", "2a", 0.6346, 0.3842, 0.6544], ["C", "2a", 0.7224, 0.1248, 0.1885], ["P", "2a", 0.007, 0.1289, 0.1867], ["P", "2a", 0.9497, 0.3507, 0.792], ["O", "2a", 0.4261, 0.3595, 0.2468], ["Cl", "2a", 0.6668, 0.1404, 0.8042], ["Cl", "2a", 0.6989, 0.3557, 0.0248]], "relaxed_in": "r²SCAN+rVV10", "starting_structure": "a measured one from the Crystallography Open Database"}, "ground_state": {"method": "r²SCAN+rVV10", "program": "dft", "energy_above_hull_meV_per_atom": 44, "magnetic_order": "none"}, "notes_on_the_results": {"notes": ["By Löwdin's projections in the DFT code, Ir's d orbitals hold 7.73 electrons, and dxy + dx²−y² − (dxz + dyz)/2 − dz² is −0.15, with z along the axis of Vzz. These counts move charge from anions to cations, so they compare only between sites with like neighbours, and to about 0.03 electron. A positive imbalance makes Vzz more positive, but uneven p orbitals, which aren't counted, often outweigh it.", "The gradient at Ir is less sure than the known error says."]}, "run_times": {"this_property": ["r²SCAN+rVV10 single point with electric field gradients (64 atoms, 60 k-points): 93 s on 4 vCPUs (Intel Xeon).", "r²SCAN+rVV10 single point (64 atoms, 60 k-points): 52 s on 16 vCPUs (Intel Xeon).", "Together these used 20 vCPU-minutes."]}}